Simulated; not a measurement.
{"formula": "RbMnCr2O8", "space_group": "P-1", "property": "orbital make-up of the electronic states", "method": {"name": "r²SCAN+U (U = 1.7 eV on Mn and 1 eV on Cr), with Löwdin's projections of the states", "program": "our DFT code", "known_error": "In our tests on eleven compounds of Cr to Ni, VASP's U, which acts on other orbitals than our DFT code's, gave the d states 1 to 9 points more of the valence edge, in one made the lowest empty state another band's, and moved the d states' centre up by up to 0.4 eV and the anion's p down by up to 0.6 in the five where those were compared, while another choice of orbitals often changes a share by 10 to 60% of itself."}, "notes": ["Our DFT code projects the states on free atoms' orbitals, made orthogonal by Löwdin's method, and our own script averages over energy, so counts and shares are approximate.", "A shell's centre is the mean energy of the middle 80% of its filled states, over all its element's atoms, and its marks are the means around their 10% and 90% points. Its count includes its share of the bonds, so a formally empty shell has one too.", "What a shell has below the lowest energy that is counted, as in the 2s bands of N, O and F, is left out, so its count can be short.", "Energies are from the valence-band top, and states are counted down to −12 eV, or −17 for Rb 4p. A shell may have gaps between its marks, so its centre is a mean and needn't be a level. Weight in a distant band can pull a mark far out, and the centre too.", "The U lowers the filled states of the shell that it acts on and raises the empty ones, so these figures depend on its size.", "The shares of the highest filled and the lowest empty state are means over any states that are degenerate with them. Those within 0.3 eV can differ, since a flatter band nearby can outweigh that state.", "The rest of the states lies in shells that aren't named, such as most elements' outer s, or in no orbital, as between the atoms. Most metals' empty p shells aren't projected on, so their neighbours' counts and shares take in part of that weight.", "These states are calculated without spin–orbit coupling, which would split Rb 4p.", "The remaining notes are on the crystal's structure and ground state.", "In our tests on oxides, the gap in r²SCAN with a U missed measured ones by 0.5 eV on average, and was about as often too wide as too narrow.", "r²SCAN+U can choose the wrong magnetic order, or give one to a crystal that really has none."], "caution": "The crystal's structure or ground state is in some doubt; see the notes after the results.", "values": {"filled_shells": {"Rb 4p": {"electrons_per_atom": 6.0, "centre_eV": -8.72, "lower_mark_eV": -8.8, "upper_mark_eV": -8.6}, "Mn 3d": {"electrons_per_atom": 4.8, "centre_eV": -3.63, "lower_mark_eV": -5.6, "upper_mark_eV": -0.8}, "Cr 3d": {"electrons_per_atom": 3.9, "centre_eV": -4.37, "lower_mark_eV": -5.5, "upper_mark_eV": -3.0}, "O 2p": {"electrons_per_atom": 4.7, "centre_eV": -2.95, "lower_mark_eV": -5.2, "upper_mark_eV": -1.2}}, "shares_within_0.3_eV_of_the_valence_band_top_percent": {"O 2p": 50, "Mn 3d": 37, "Cr 3d": 9, "the rest": 5}, "shares_within_0.3_eV_of_the_conduction_band_bottom_percent": {"Mn 3d": 35, "O 2p": 30, "Cr 3d": 27, "the rest": 8}, "shares_of_the_highest_filled_state_percent": {"O 2p": 50, "Mn 3d": 38, "Cr 3d": 6, "the rest": 6}, "shares_of_the_lowest_empty_state_percent": {"Mn 3d": 36, "O 2p": 29, "Cr 3d": 27, "the rest": 8}}, "structure": {"cell": {"a": 4.994, "b": 5.133, "c": 8.074, "alpha": 82.73, "beta": 85.32, "gamma": 66.44}, "sites": [["Rb", "1a", 0, 0, 0], ["Mn", "1b", 0, 0, 0.5], ["Cr", "2i", 0.3865, 0.3718, 0.3025], ["O", "2i", 0.2476, 0.7929, 0.6801], ["O", "2i", 0.2215, 0.2304, 0.4507], ["O", "2i", 0.2781, 0.7114, 0.3238], ["O", "2i", 0.3095, 0.3375, 0.1205]], "relaxed_in": "r²SCAN+U (U = 1.7 eV on Mn and 1 eV on Cr)", "starting_structure": "a calculated one from the Open Quantum Materials Database"}, "ground_state": {"method": "r²SCAN+U", "program": "our DFT code", "energy_above_hull_meV_per_atom": 11, "magnetic_order": "antiferromagnetic"}, "notes_on_the_results": {"notes": ["The highest energy at which Rb 4p holds most of the states is −8.64 eV, and the next band begins 2.55 eV above that.", "The remaining notes are on the crystal's structure and ground state.", "The electrons with a U may settle in several states, and this is the lowest that a search found in this cell."]}, "run_times": {"this_property": ["Our DFT code, r²SCAN+U single point with density of states (24 atoms, 45 k-points, 490-point k-mesh for the density of states, spin-polarised): 7.8 min on 16 vCPUs (AMD EPYC)."]}}